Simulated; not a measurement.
{"formula": "AgPuS2", "space_group": "P2_1/m", "property": "relaxed structure and formation energy", "method": {"name": "r²SCAN", "program": "dft", "known_error": "On compounds of Pa to Cm in our tests, with or without rVV10, it missed over 50 measured formation enthalpies by 0.07 to 0.08 eV per atom and 147 volumes by 2.2% on average."}, "notes": ["A learned potential took the relaxation's first steps, and DFT finished it. No distortion of lower symmetry was looked for, except any that an order of spins or orbitals brings, so the crystal may be unstable against one.", "The values with spin–orbit coupling rest on a further run, with no atom moved and the spins started along c. All the others leave it out. With Pa to Cm we haven't tested the coupling's effect on the formation energy against measurement, and it can differ much between functionals and between programs.", "The hull is built from a list of measured and predicted phases of these elements, in the same method. Most of those were relaxed by a learned potential and then loosely by DFT, which in a few left the potential's cell as it was.", "In our tests the cohesive energies of 22 transition metals missed by 0.4 eV per atom on average, and a compound carries its elements' errors in proportion.", "In our tests the cohesive energies of Th to Cm missed by up to 1 eV per atom.", "The density takes Pu's mass number as 244.", "A label such as S1 counts that element's sites, in the structure's order.", "Our list of phases has no other structure of this formula, so none was compared.", "A partly filled 5f shell has several states in r²SCAN, and a calculation can end in one that is up to 0.1 eV per atom above the lowest, with another gap and another ranking of the magnetic orders.", "The moments on plutonium are the spins alone, without the orbital moment, which opposes the spin and is usually as large or larger. The real moments on plutonium, and their order, may be quite different, or they may vanish. With five 5f electrons plutonium's real moment is about 1 μB at most, and with six it is zero, so a larger spin here doesn't mean a larger real moment.", "Plutonium has no stable isotope, so this crystal is radioactive.", "With spin–orbit coupling a gap in r²SCAN is usually too narrow, so it needn't be nearer the real one than the gap without.", "r²SCAN can choose the wrong magnetic order, or give one to a crystal that really has none."], "values": {"formation_energy_eV_per_atom": -1.368, "energy_above_hull_meV_per_atom": 34, "cohesive_energy_eV_per_atom": 4.37, "band_gap_eV": 0.77, "gap_is_direct": false, "least_direct_gap_eV": 0.83, "density_g_per_cm3": 6.97, "volume_Å3_per_atom": 24.78, "magnetic_order": "antiferromagnetic", "kind_of_order_is_decided_in_this_method": true, "net_moment_μB_per_formula_unit": 0.0, "formation_energy_with_spin_orbit_eV_per_atom": -1.343, "band_gap_with_spin_orbit_eV": 0.66, "dimensions_of_bonding": 3, "is_polar": false, "nearest_neighbours_Å": {"Ag–S": 2.49, "Pu–S": 2.77}, "neighbours": {"Ag": "4 S (1 at 2.49, 1 at 2.51 and 2 at 2.77 Å) and 2 Ag at 3.14 Å [AgS₄ tetrahedron, uneven bonds, angles 97 to 135°]", "Pu": "6 S (3 at 2.77, 2 at 2.84 and 1 at 2.85 Å) [PuS₆ octahedron, angles 82 to 99°]", "S1": "1 Ag at 2.49 Å and 3 Pu at 2.77 Å", "S2": "3 Ag (1 at 2.51 and 2 at 2.77 Å) and 3 Pu (2 at 2.84 and 1 at 2.85 Å)"}, "shortest_distances_of_other_pairs_Å": {"Ag–Pu": 3.57}, "lowest_mixture_of_other_formulas": [{"formula": "Pu2S3", "space_group": "Pnma", "share_of_atoms": 0.625, "formation_energy_eV_per_atom": -2.167, "structure_is_by_analogy": true}, {"formula": "Ag2S", "space_group": "Cmcm", "share_of_atoms": 0.375, "formation_energy_eV_per_atom": -0.125, "structure_is_from": "the Materials Project"}], "energy_above_that_mixture_meV_per_atom": 34}, "structure": {"cell": {"a": 6.57, "b": 4.145, "c": 7.286, "beta": 92.83}, "sites": [["Ag", "2e", 0.0931, 0.25, 0.3655], ["Pu", "2e", 0.4934, 0.25, 0.7579], ["S", "2e", 0.2835, 0.25, 0.0784], ["S", "2e", 0.7221, 0.25, 0.4356]], "relaxed_in": "r²SCAN", "before_relaxation": {"source": "a calculated one from the Alexandria database", "space_group": "P2_1/m", "cell": {"a": 6.602, "b": 4.121, "c": 7.104, "beta": 92.31}, "sites": [["Ag", "2e", 0.0997, 0.25, 0.3737], ["Pu", "2e", 0.4996, 0.25, 0.755], ["S", "2e", 0.289, 0.25, 0.0754], ["S", "2e", 0.7194, 0.25, 0.4272]]}}, "notes_on_the_results": {"notes": ["Through its 4 S, Ag shares edges with 2 Ag and 3 Pu, and corners with 2 Ag (Ag–S–Ag 97°) and 6 Pu. Through its 6 S, Pu shares edges with 3 Ag and 6 Pu, and corners with 6 Ag.", "The formation energy is relative to fcc Ag, distorted δ-Pu (not its usual form, antiferromagnetic in r²SCAN, unlike the real metal) and orthorhombic S₈.", "The band gap is indirect, from Γ to the zone-boundary point k = (0, 0.5, 0.5). The least direct gap lies at the zone-boundary point k = (0, 0.5, 0). r²SCAN puts the filled 5f levels of plutonium too high and the empty ones too low, so the real gap may be much wider than r²SCAN's. Here k is in the reciprocal axes of the conventional cell."]}, "run_times": {"relaxation_and_ground_state": ["The learned potential PET-OMat, first guess at the structure, which DFT may not use (8 atoms): 11 s on 4 vCPUs (AMD EPYC).", "r²SCAN single point, 7 runs (8 atoms, spin-polarised): from 77 s to 1.8 min (both of those: 90 k-points, light settings) on 4 vCPUs (Intel Xeon), summing to 11 min.", "r²SCAN single point, 13 runs (spin-polarised): from 19 s (16 atoms, 48 k-points, light settings) to 83 s (32 atoms, 24 k-points, light settings) on 16 vCPUs (Intel Xeon), summing to 9.2 min.", "r²SCAN relaxation, 2 runs (8 atoms, spin-polarised): 92 s (216 k-points, 8 steps) and 1.8 min (90 k-points, 10 steps) on 16 vCPUs.", "r²SCAN single point with band energies, 2 runs (8 atoms, 192 k-points, spin-polarised): 54 s (bands at 35 k-points) and 85 s (bands at 191 k-points) on 16 vCPUs (Intel Xeon).", "r²SCAN single point with band energies (8 atoms, 60 k-points, bands at 11 k-points, spin-polarised): 2.5 min on 4 vCPUs (Intel Xeon).", "r²SCAN+SOC single point with band energies, 2 runs (8 atoms, 60 k-points): 2.7 min (bands at 11 k-points) and 4.2 min (with a search for the band edges over many further k-points) on 16 vCPUs.", "Together these used 6.7 vCPU-hours."]}}